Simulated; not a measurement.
{"formula": "Fe3Rh3Ir2", "space_group": "Pmmm", "property": "plasma frequency and Fermi velocity", "method": {"name": "r²SCAN", "program": "The DFT code and BoltzTraP2 26.3.1", "known_error": "In our tests on 28 metals, its plasma frequencies missed the measured ones by 13% in the median and were mostly too high, most of all in the magnets Fe and FeSn, at 1.7 and 2.6 times the measured."}, "notes": ["BoltzTraP2 interpolated the bands from 16520 irreducible k-points. The sums over the Fermi surface are at 300 K, without spin–orbit coupling, averaged over magnetic domains. The plasma frequency is Drude's, unscreened. All electrons are taken to have one mean free path λ, which isn't calculated. Correlations that make electrons heavier are left out.", "These are the figures of the magnetic order that is given, and can change much with that order.", "The remaining notes are on the crystal's structure and ground state.", "r²SCAN puts the magnetic metals Cr, Fe and Co too low in energy beside many of their compounds, so one that has been made can seem unstable, most of all where that element is among its competing phases.", "r²SCAN can give a metal moments that are too large, or that the real one lacks, and can choose the wrong order."], "values": {"plasma_frequency_eV": 3.6, "rms_fermi_velocity_1e5_m_per_s": 3.0, "resistivity_times_mean_free_path_1e-16_ohm_m2": 12.7, "lowest_plasma_frequency_eV": 2.99, "highest_plasma_frequency_eV": 3.91, "resistivity_times_mean_free_path_along_best_axis_1e-16_ohm_m2": 11.4, "resistivity_times_mean_free_path_along_worst_axis_1e-16_ohm_m2": 15.7}, "structure": {"cell": {"a": 3.866, "b": 3.878, "c": 7.153}, "sites": [["Fe", "1a", 0, 0, 0], ["Fe", "1c", 0, 0, 0.5], ["Fe", "1f", 0.5, 0.5, 0], ["Rh", "1h", 0.5, 0.5, 0.5], ["Rh", "2r", 0, 0.5, 0.2412], ["Ir", "2s", 0.5, 0, 0.2411]], "relaxed_in": "r²SCAN", "starting_structure": "a calculated one from the Alexandria database"}, "ground_state": {"method": "r²SCAN", "program": "dft", "energy_above_hull_meV_per_atom": 71, "magnetic_order": "antiferromagnetic"}, "notes_on_the_results": {"notes": ["The plasma frequency is 3.91 eV along b, 3.84 along a and 2.99 along c, with a root mean square of 3.60. On their own k-mesh, these sums have 0.74 states per eV and atom at the Fermi level.", "The resistivity times λ is 11.4 × 10⁻¹⁶ Ω m² along b, 11.9 along a and 15.7 along c, with a harmonic mean of 12.7."]}, "run_times": {"this_property": ["r²SCAN single point with band energies, 85 runs (16 atoms, 400 k-points, spin-polarised): from 38 s (bands at 108 k-points) to 1.9 min (bands at 330 k-points) on 16 vCPUs, summing to 1.7 h.", "BoltzTraP2, band interpolation and Boltzmann transport, 4 runs (16 atoms): from 4 s (28 bands, 108 irreducible k-points) to 24 s (26 bands, 2,030 irreducible k-points) on 4 vCPUs (Intel Xeon), summing to 41 s.", "BoltzTraP2, band interpolation and Boltzmann transport, 2 runs (16 atoms, 26 bands): 91 s (5,833 irreducible k-points) and 16 min (16,520 irreducible k-points) on 32 vCPUs.", "Together these used 37 vCPU-hours."]}}